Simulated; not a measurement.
{"formula": "Ca2Rh2Sb", "space_group": "C2/c", "property": "Bader charges", "method": {"name": "r²SCAN, with Bader's analysis of the density", "program": "our DFT code", "known_error": "In our tests on over 100 crystals, our DFT code's and VASP's mean charges of an element differed by 0.01 e in the median, and by about 0.3 e at most, in perchlorates, where our DFT code's match a calculation with all the electrons."}, "notes": ["A Bader charge is not an oxidation state: in a salt it's usually smaller, and in an alloy it also counts how the atoms share the space.", "Our own script averages the atoms' charges, and gives any maximum of the density on a bond between two like atoms of a non-metal or metalloid to those atoms.", "Electrons between the atoms, as in an electride, count as an atom's unless the density has a maximum there.", "The values leave out spin–orbit coupling."], "values": {"mean_charges_e": {"Ca": 1.36, "Rh": -1.17, "Sb": -0.38}, "mean_basin_volumes_Å3": {"Ca": 14.1, "Rh": 26.3, "Sb": 28.6}}, "structure": {"cell": {"a": 9.945, "b": 5.697, "c": 7.935, "beta": 102.92}, "sites": [["Ca", "8f", 0.1478, 0.1426, 0.148], ["Rh", "8f", 0.1341, 0.3611, 0.5007], ["Sb", "4e", 0, 0.6284, 0.25]], "relaxed_in": "r²SCAN", "starting_structure": "a calculated one from the Open Quantum Materials Database"}, "ground_state": {"method": "r²SCAN", "program": "our DFT code", "energy_above_hull_meV_per_atom": 48, "magnetic_order": "none"}, "run_times": {"this_property": ["Our DFT code, r²SCAN single point with Bader charges (10 atoms, 400 k-points): 18 s on 16 vCPUs (AMD EPYC)."]}}